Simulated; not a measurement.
{"formula": "La4O3Br4", "space_group": "Pmm2", "property": "relaxed structure and formation energy", "method": {"name": "r²SCAN", "program": "dft", "known_error": "On oxides and halides in our tests, it missed measured formation enthalpies by 0.07 eV per atom and volumes by 1% on average. Its competing phases and elements may have used any of our builds. Put on one zero, their energies agreed within 0.13 meV per atom in nine of ten, but about one magnetic run in fifty ended in another state."}, "notes": ["A learned potential took the relaxation's first steps, and DFT finished it. No distortion of lower symmetry was looked for, except any that an order of spins or orbitals brings, so the crystal may be unstable against one.", "The hull is built from a list of measured and predicted phases of these elements, in the same method. Most of those were relaxed by a learned potential and then loosely by DFT, which in a few left the potential's cell as it was.", "A label such as La1 counts that element's sites, in the structure's order.", "The formation energy is relative to double hcp La, O₂ molecules and solid Br₂.", "Our list of phases has no other structure of this formula, so none was compared."], "structure": {"cell": {"a": 4.13, "b": 8.29, "c": 7.534}, "sites": [["La", "1a", 0, 0, 0], ["La", "1b", 0, 0.5, 0.0093], ["La", "2h", 0.5, 0.2457, 0.6776], ["O", "1c", 0.5, 0, 0.8408], ["O", "2g", 0, 0.2539, 0.8414], ["Br", "1a", 0, 0, 0.4781], ["Br", "1b", 0, 0.5, 0.4938], ["Br", "2h", 0.5, 0.2523, 0.198]], "relaxed_in": "r²SCAN", "before_relaxation": {"source": "a calculated one from the Open Quantum Materials Database", "space_group": "Pmm2", "cell": {"a": 4.122, "b": 8.276, "c": 7.421}, "sites": [["La", "1a", 0, 0, 0], ["La", "1b", 0, 0.5, 0.011], ["La", "2h", 0.5, 0.2457, 0.6726], ["O", "1c", 0.5, 0, 0.8382], ["O", "2g", 0, 0.2547, 0.8394], ["Br", "1a", 0, 0, 0.4717], ["Br", "1b", 0, 0.5, 0.4885], ["Br", "2h", 0.5, 0.2528, 0.1991]]}}, "values": {"formation_energy_eV_per_atom": -2.978, "energy_above_hull_meV_per_atom": 4, "cohesive_energy_eV_per_atom": 5.67, "band_gap_eV": 0.74, "gap_is_direct": false, "least_direct_gap_eV": 1.16, "density_g_per_cm3": 5.94, "volume_Å3_per_atom": 23.45, "magnetic_order": "none", "dimensions_of_bonding": 3, "is_polar": true, "nearest_neighbours_Å": {"La–O": 2.38, "La–Br": 3.24}, "neighbours": {"La1": "4 O (2 at 2.39 and 2 at 2.42 Å) and 5 Br (4 at 3.30 and 1 at 3.60 Å) [1 more Br at 3.93 Å]", "La2": "2 O at 2.40 Å (116° apart) and 5 Br (4 at 3.24 and 1 at 3.65 Å) [1 more Br at 3.88 Å]", "La3": "3 O (1 at 2.38 and 2 at 2.41 Å) and 5 Br (2 at 3.26, 2 at 3.27 and 1 at 3.61 Å) [1 more Br at 3.92 Å]", "O1 and O2": "4 La at 2.38 to 2.42 Å", "Br1, Br2 and Br3": "5 La at 3.24 to 3.65 Å"}, "shortest_distances_of_other_pairs_Å": {"La–La": 3.78}, "lowest_mixture_of_other_formulas": [{"formula": "LaOBr", "space_group": "P4/nmm", "share_of_atoms": 0.818, "formation_energy_eV_per_atom": -3.295, "structure_is_from": "the Materials Project"}, {"formula": "LaBr", "space_group": "P6_3/mmc", "share_of_atoms": 0.182, "formation_energy_eV_per_atom": -1.575, "structure_is_by_analogy": true}], "energy_above_that_mixture_meV_per_atom": 4}, "notes_on_the_results": {"notes": ["Through its 4 O and 5 Br, La1 shares faces with 4 La, edges with 8 La, and corners with 4 La. Through its 2 O and 5 Br, La2 shares faces with 2 La, edges with 6 La, and corners with 8 La. Through its 3 O and 5 Br, La3 shares faces with 3 La, edges with 7 La, and corners with 6 La.", "The relaxed crystal is itself among the listed phases, one from OQMD.", "No moments survive from a start with parallel spins.", "The band gap is indirect, from the zone-boundary point k = (0.5, 0, 0.5) to Γ. The least direct gap lies at the zone-boundary point k = (0, 0.5, 0). Here k is in the reciprocal axes of the conventional cell.", "At its size, the gap in r²SCAN is typically 20 to 40% too narrow, by our tests, and can be under half the real one."]}, "run_times": {"relaxation_and_ground_state": ["The learned potential PET-MAD, first guess at the structure, which DFT may not use (11 atoms): 19 s on 4 vCPUs (Intel Xeon).", "r²SCAN single point, 3 runs (11 atoms): from 12 s (32 k-points, spin-polarised) to 23 s (160 k-points) on 4 vCPUs (Intel Xeon), summing to 58 s.", "r²SCAN relaxation (11 atoms, 72 k-points, 7 steps): 22 s on 4 vCPUs (AMD EPYC).", "r²SCAN single point with band energies (11 atoms, 90 k-points, bands at 121 k-points): 11 s on 16 vCPUs (AMD EPYC).", "r²SCAN single point with band energies, 2 runs (11 atoms, 90 k-points): 17 s (bands at 14 k-points) and 25 s (bands at 26 k-points) on 4 vCPUs (Intel Xeon).", "Together these used 12 vCPU-minutes."]}}